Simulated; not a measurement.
{"material": "amorphous Ta₀.₈Dy₀.₂O₁.₉₇N₀.₂₂ on 4H-SiC", "family": "amorphous insulators on GaN and silicon carbide", "design": {"channel": "4H-SiC", "host": "Ta", "guest": "Dy", "share": 0.2, "nitrogen": 0.1}, "what": "one cell of amorphous Ta₀.₈Dy₀.₂O₁.₉₇N₀.₂₂", "formula": "Dy6Ta25N7O61", "method": "Quenched from the melt with the learned potential PET-MAD, which also gave the vibrations, and relaxed with its cell in r²SCAN (our DFT code). The gap with vibrations is from one snapshot, so its difference from the gap at rest is noisy. A gap is at Γ. It passes over one filled level for every 20 anions, and up to as many empty ones that are spread over fewer than ten atoms. The optical permittivity is from r²SCAN in VASP.", "check_against_measurements": {"summary": "Barriers for holes were compared with 18 photoemission values from three groups, mostly of simple oxides on GaN. A change of insulator within one group's values was 0.63 eV off, against 1.03 eV for predicting no change, but among the metal oxides alone it was hardly better than predicting no change. Barriers for electrons failed the same check (1.6 eV off, no better than no change), and oxynitrides, the interface's own dipole and the other properties are unchecked.", "properties": {"barrier for holes": {"bar": "missed, with an error in a change of 0.63 eV, where 0.5 was allowed and predicting no change gives 1.03", "least_change_taken_as_resolved": "0.65 eV"}}, "failed": {"barrier for electrons": "an error in a change of 1.63 eV, against a bar of 0.50 and 1.60 for predicting no change"}}, "known_limit": "Against 12 measured cases on GaN and SiC, ten of this method's conduction edges were within about 0.8 eV, as often high as low. MgO's was about 3 eV too low, and that of an oxide of Al and Ti 1.5 eV too high. So a change in the barrier for electrons between insulators was no better than predicting none. Where our DFT code holds a lanthanide's 4f shell in the core, it uses pslibrary's PAW files with an added f projector. That projector was set by agreement with VASP, so a repeat in VASP isn't wholly independent.", "caveats": ["The learned potential treated Dy as Y. DFT has Dy with its 4f shell in the core, so the edges leave out any 4f levels.", "By our own rule, a cell is partly crystallised if its cations' strongest Bragg peak is over half a perfect crystal's. Glassy ones have 0.15 to 0.4 of it, and some lie between.", "The hybrid's gaps of these glasses can miss those of real films by about 2 eV either way. Silica's is 9.9 eV against a measured 8.9 (Afanas'ev and Stesmans, 2000), and MgO's barriers on GaN are 2.3 eV for holes and 0.1 for electrons, against a measured 1.2 and 2.8 (Supardan and colleagues, 2019)."], "quench_ps": 13.8, "partly_crystallised": false, "density_g_cm3": 7.273, "optical_permittivity_zz": 4.101, "gap_ev": {"r2scan": 3.644, "hse06": 4.547, "dielectric_dependent_pbe0": 5.254, "dielectric_dependent_pbe0_with_vibrations": 4.995}, "cations": {"Dy": {"anions_around": 6.333, "median_bond_angstrom": 2.286}, "Ta": {"anions_around": 5.52, "median_bond_angstrom": 1.958}}, "largest_force_left_ev_angstrom": 0.065, "structure_from_learned_potential": {"lattice_angstrom": [[11.45, 0.0, 0.0], [0.0, 11.45, 0.0], [0.0, 0.0, 11.45]], "sites_fractional": [["Dy", 0.7437, 0.0917, 0.9877], ["Ta", 0.6366, 0.0389, 0.4712], ["Dy", 0.0924, 0.4634, 0.2619], ["Ta", 0.7313, 0.5135, 0.4786], ["Ta", 0.1095, 0.0374, 0.4706], ["O", 0.9867, 0.1278, 0.5127], ["O", 0.5007, 0.8763, 0.9691], ["Ta", 0.8619, 0.3751, 0.1157], ["O", 0.0572, 0.1945, 0.7249], ["O", 0.3811, 0.5339, 0.6362], ["O", 0.0425, 0.1142, 0.9462], ["O", 0.1348, 0.1183, 0.3283], ["O", 0.1286, 0.3531, 0.431], ["Ta", 0.6222, 0.3111, 0.2916], ["O", 0.2717, 0.3596, 0.2483], ["O", 0.4768, 0.9971, 0.4461], ["O", 0.5092, 0.2874, 0.183], ["O", 0.7667, 0.2816, 0.0013], ["O", 0.8454, 0.4033, 0.4901], ["O", 0.5847, 0.1029, 0.8682], ["O", 0.7613, 0.5146, 0.8644], ["O", 0.8841, 0.0445, 0.143], ["Dy", 0.1314, 0.2948, 0.8948], ["O", 0.6055, 0.1918, 0.4018], ["Ta", 0.5552, 0.8187, 0.1049], ["N", 0.632, 0.6757, 0.0255], ["Ta", 0.8, 0.9266, 0.2241], ["Ta", 0.6016, 0.7429, 0.6118], ["O", 0.223, 0.9934, 0.1417], ["O", 0.7699, 0.2854, 0.2298], ["O", 0.5197, 0.7003, 0.7588], ["O", 0.1926, 0.2516, 0.0727], ["O", 0.3871, 0.3455, 0.4707], ["O", 0.306, 0.5954, 0.8419], ["N", 0.8689, 0.7172, 0.0204], ["Ta", 0.822, 0.36, 0.8455], ["Ta", 0.3302, 0.9996, 0.2591], ["O", 0.7258, 0.4862, 0.1144], ["O", 0.6718, 0.1232, 0.6116], ["O", 0.0678, 0.6242, 0.3687], ["Ta", 0.4648, 0.4984, 0.4968], ["O", 0.2666, 0.9377, 0.4002], ["O", 0.4062, 0.1574, 0.0316], ["O", 0.9543, 0.3786, 0.964], ["Ta", 0.3572, 0.971, 0.5631], ["Ta", 0.2668, 0.2664, 0.3915], ["Ta", 0.3026, 0.2048, 0.6882], ["O", 0.4665, 0.9289, 0.2087], ["Ta", 0.3545, 0.2977, 0.0907], ["O", 0.1895, 0.9426, 0.6105], ["N", 0.6134, 0.4614, 0.3653], ["Ta", 0.6325, 0.6171, 0.8746], ["O", 0.5267, 0.6653, 0.492], ["O", 0.1957, 0.7179, 0.6554], ["O", 0.6776, 0.3146, 0.7691], ["O", 0.8616, 0.9559, 0.9021], ["O", 0.9934, 0.3066, 0.191], ["Ta", 0.9545, 0.7245, 0.4024], ["Ta", 0.3749, 0.4444, 0.7938], ["O", 0.0342, 0.8793, 0.4676], ["N", 0.751, 0.9908, 0.3633], ["N", 0.4242, 0.0676, 0.6844], ["O", 0.4192, 0.4637, 0.0988], ["O", 0.9287, 0.3857, 0.7299], ["O", 0.227, 0.3585, 0.7245], ["Dy", 0.9958, 0.3101, 0.5686], ["Ta", 0.8699, 0.7933, 0.8773], ["Ta", 0.7841, 0.6395, 0.1394], ["O", 0.0077, 0.7557, 0.797], ["O", 0.7021, 0.7692, 0.2167], ["O", 0.3182, 0.3652, 0.9324], ["O", 0.6767, 0.952, 0.1043], ["O", 0.7305, 0.7482, 0.8006], ["N", 0.248, 0.1454, 0.531], ["O", 0.3761, 0.5524, 0.3612], ["O", 0.5198, 0.4934, 0.8582], ["O", 0.3045, 0.8526, 0.8341], ["O", 0.3574, 0.157, 0.2925], ["Ta", 0.3345, 0.7266, 0.7469], ["Dy", 0.3967, 0.021, 0.8981], ["Dy", 0.0686, 0.1217, 0.1428], ["O", 0.9229, 0.8171, 0.2642], ["O", 0.9229, 0.5288, 0.1758], ["O", 0.7302, 0.6461, 0.5943], ["O", 0.205, 0.5807, 0.1641], ["O", 0.9568, 0.7101, 0.5718], ["N", 0.4455, 0.2984, 0.7174], ["O", 0.4328, 0.7139, 0.1606], ["Ta", 0.0617, 0.8149, 0.6431], ["Ta", 0.9715, 0.0818, 0.8034], ["O", 0.8368, 0.1705, 0.8182], ["Ta", 0.5788, 0.1917, 0.7311], ["O", 0.8176, 0.6304, 0.3778], ["Ta", 0.3597, 0.5738, 0.1981], ["O", 0.9791, 0.953, 0.6979], ["O", 0.648, 0.8912, 0.5689], ["O", 0.2547, 0.143, 0.8299], ["O", 0.6044, 0.4613, 0.5832], ["O", 0.4122, 0.8231, 0.6139]]}, "structure_after_r2scan": {"lattice_angstrom": [[11.332, 0.023, -0.082], [0.023, 11.299, -0.02], [-0.082, -0.02, 11.722]], "sites_fractional": [["Dy", 0.7453, 0.0854, 0.9836], ["Ta", 0.6378, 0.0368, 0.4705], ["Dy", 0.0887, 0.4655, 0.2639], ["Ta", 0.7367, 0.5127, 0.4849], ["Ta", 0.1041, 0.0437, 0.4694], ["O", 0.9833, 0.1371, 0.5158], ["O", 0.4884, 0.8769, 0.9771], ["Ta", 0.8576, 0.3706, 0.1152], ["O", 0.063, 0.187, 0.7263], ["O", 0.3824, 0.5356, 0.6362], ["O", 0.0447, 0.1142, 0.9465], ["O", 0.1258, 0.1191, 0.3283], ["O", 0.1289, 0.3595, 0.4282], ["Ta", 0.6201, 0.309, 0.2929], ["O", 0.2711, 0.364, 0.2483], ["O", 0.4767, 0.9927, 0.4461], ["O", 0.4983, 0.2932, 0.192], ["O", 0.7666, 0.2765, 0.9981], ["O", 0.8556, 0.4053, 0.5018], ["O", 0.5884, 0.0961, 0.8591], ["O", 0.7635, 0.5158, 0.8625], ["O", 0.8845, 0.044, 0.1411], ["Dy", 0.1278, 0.2967, 0.8921], ["O", 0.6045, 0.1885, 0.3997], ["Ta", 0.5516, 0.8181, 0.1064], ["N", 0.6285, 0.6768, 0.0213], ["Ta", 0.7997, 0.9273, 0.2225], ["Ta", 0.6106, 0.7432, 0.62], ["O", 0.225, 0.9919, 0.1496], ["O", 0.7642, 0.2798, 0.2239], ["O", 0.5194, 0.7031, 0.7596], ["O", 0.1916, 0.2558, 0.0701], ["O", 0.3891, 0.3475, 0.4686], ["O", 0.3019, 0.5986, 0.8361], ["N", 0.8754, 0.7124, 0.0137], ["Ta", 0.8233, 0.3578, 0.8478], ["Ta", 0.3323, 0.9947, 0.2666], ["O", 0.7222, 0.4836, 0.1053], ["O", 0.6705, 0.1269, 0.6071], ["O", 0.0668, 0.6245, 0.3722], ["Ta", 0.4681, 0.5015, 0.4998], ["O", 0.2634, 0.9368, 0.4035], ["O", 0.4137, 0.1663, 0.0241], ["O", 0.9524, 0.3776, 0.9692], ["Ta", 0.3557, 0.9671, 0.5605], ["Ta", 0.2675, 0.2711, 0.3901], ["Ta", 0.2966, 0.2012, 0.6876], ["O", 0.4719, 0.9278, 0.2163], ["Ta", 0.3533, 0.3031, 0.0852], ["O", 0.1877, 0.946, 0.6075], ["N", 0.6193, 0.4585, 0.3705], ["Ta", 0.6301, 0.6161, 0.8736], ["O", 0.5379, 0.6652, 0.4985], ["O", 0.1974, 0.717, 0.6475], ["O", 0.6767, 0.3133, 0.7716], ["O", 0.8675, 0.9513, 0.902], ["O", 0.9922, 0.3047, 0.1903], ["Ta", 0.9535, 0.7282, 0.4036], ["Ta", 0.3695, 0.4449, 0.7898], ["O", 0.0298, 0.8825, 0.4702], ["N", 0.7489, 0.9884, 0.3605], ["N", 0.4217, 0.068, 0.6801], ["O", 0.4135, 0.4689, 0.0944], ["O", 0.9393, 0.3799, 0.7431], ["O", 0.2199, 0.3604, 0.7211], ["Dy", 0.013, 0.3162, 0.5787], ["Ta", 0.875, 0.7875, 0.8725], ["Ta", 0.7846, 0.6391, 0.1268], ["O", 0.0122, 0.7508, 0.7924], ["O", 0.7052, 0.766, 0.2098], ["O", 0.3137, 0.369, 0.9273], ["O", 0.6753, 0.9519, 0.1026], ["O", 0.7289, 0.7505, 0.8], ["N", 0.2411, 0.1521, 0.5292], ["O", 0.383, 0.5557, 0.3625], ["O", 0.5168, 0.4932, 0.8564], ["O", 0.3047, 0.858, 0.8236], ["O", 0.3551, 0.1538, 0.2995], ["Ta", 0.3348, 0.7276, 0.7418], ["Dy", 0.4012, 0.0252, 0.8927], ["Dy", 0.0705, 0.1214, 0.1418], ["O", 0.9239, 0.8173, 0.2642], ["O", 0.9174, 0.5282, 0.1782], ["O", 0.7359, 0.6384, 0.6076], ["O", 0.2008, 0.5879, 0.1729], ["O", 0.9559, 0.7096, 0.57], ["N", 0.4409, 0.2973, 0.7174], ["O", 0.4315, 0.7124, 0.1647], ["Ta", 0.0603, 0.8142, 0.6411], ["Ta", 0.9736, 0.0777, 0.8056], ["O", 0.8389, 0.1682, 0.8186], ["Ta", 0.5782, 0.19, 0.7266], ["O", 0.8142, 0.6352, 0.3914], ["Ta", 0.3569, 0.5723, 0.2033], ["O", 0.9741, 0.9503, 0.6983], ["O", 0.657, 0.8906, 0.5702], ["O", 0.2559, 0.1442, 0.8304], ["O", 0.606, 0.4563, 0.5837], ["O", 0.4146, 0.8207, 0.6101]]}, "run_times": ["r²SCAN and HSE06 on the channel's crystal in our DFT code (8 atoms): 8 s on 16 vCPUs (Intel Xeon).", "melt, quench and vibrations of the glass with PET-MAD, 6 runs (99 atoms): 1,376 to 2,006 s each on 4 vCPUs (AMD EPYC).", "r²SCAN relaxation of the glass in our DFT code, 6 runs (99 atoms): 185 to 943 s each on 16 vCPUs (Intel Xeon).", "levels of the glass in our DFT code, once with HSE06 and twice with dielectric-dependent PBE0, 6 runs (99 atoms): 320 to 649 s each on 16 vCPUs (Intel Xeon).", "melt and quench of the insulator on the channel with PET-MAD, 10 runs (275 atoms): 1,006 to 1,798 s each on 16 vCPUs (AMD EPYC).", "r²SCAN relaxation of the stack in our DFT code, 10 runs (371 atoms): 267 to 948 s each on 16 vCPUs (AMD EPYC, Intel Xeon)."]}